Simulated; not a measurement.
{"formula": "Ca5Au2Ge", "space_group": "I4/mcm", "property": "Bader charges", "method": {"name": "r²SCAN, with Bader's analysis of the density", "program": "our DFT code", "known_error": "In our tests on over 100 crystals, our DFT code's and VASP's mean charges of an element differed by 0.01 e in the median, and by about 0.3 e at most, in perchlorates, where our DFT code's match a calculation with all the electrons."}, "notes": ["A Bader charge is not an oxidation state: in a salt it's usually smaller, and in an alloy it also counts how the atoms share the space.", "Our own script averages the atoms' charges, and gives any maximum of the density on a bond between two like atoms of a non-metal or metalloid to those atoms.", "Electrons between the atoms, as in an electride, count as an atom's unless the density has a maximum there.", "The values leave out spin–orbit coupling."], "structure": {"cell": {"a": 7.778, "c": 14.677}, "sites": [["Ca", "4c", 0, 0, 0], ["Ca", "16l", 0.1761, 0.6761, 0.1448], ["Au", "8h", 0.3752, 0.8752, 0], ["Ge", "4a", 0, 0, 0.25]], "relaxed_in": "r²SCAN", "starting_structure": "a calculated one from the Alexandria database"}, "values": {"mean_charges_e": {"Ca": 1.31, "Au": -1.94, "Ge": -2.69}, "mean_basin_volumes_Å3": {"Ca": 16.6, "Au": 41.6, "Ge": 55.7}}, "ground_state": {"method": "r²SCAN", "program": "our DFT code", "energy_above_hull_meV_per_atom": 41, "magnetic_order": "none"}, "run_times": {"this_property": ["Our DFT code, r²SCAN single point with Bader charges (16 atoms, 200 k-points): 61 s on 4 vCPUs (Intel Xeon)."]}}